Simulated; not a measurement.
{"formula": "La6Cu5Ga", "space_group": "Cmmm", "property": "Bader charges", "method": {"name": "r²SCAN, with Bader's analysis of the density", "program": "our DFT code", "known_error": "In our tests on over 100 crystals, our DFT code's and VASP's mean charges of an element differed by 0.01 e in the median, and by about 0.3 e at most, in perchlorates, where our DFT code's match a calculation with all the electrons."}, "notes": ["Sites are numbered by element in the order of the structure's list, and are given only where an element's atoms differ by 0.05 e or more.", "A Bader charge is not an oxidation state: in a salt it's usually smaller, and in an alloy it also counts how the atoms share the space.", "Our own script averages the atoms' charges, and gives any maximum of the density on a bond between two like atoms of a non-metal or metalloid to those atoms.", "Electrons between the atoms, as in an electride, count as an atom's unless the density has a maximum there."], "values": {"mean_charges_e": {"La": 1.2, "Cu": -1.19, "Ga": -1.26}, "charges_of_unlike_sites_e": {"Cu1": -1.14, "Cu2": -1.23, "Cu3": -1.19}, "mean_basin_volumes_Å3": {"La": 24.2, "Cu": 24.6, "Ga": 27.6}}, "structure": {"cell": {"a": 5.145, "b": 15.572, "c": 7.386}, "sites": [["La", "4k", 0, 0, 0.2389], ["La", "8n", 0, 0.3294, 0.2516], ["Cu", "2b", 0.5, 0, 0], ["Cu", "4i", 0, 0.167, 0], ["Cu", "4j", 0, 0.1543, 0.5], ["Ga", "2c", 0.5, 0, 0.5]], "relaxed_in": "r²SCAN", "starting_structure": "a calculated one from the Alexandria database"}, "ground_state": {"method": "r²SCAN", "program": "our DFT code", "energy_above_hull_meV_per_atom": 60, "magnetic_order": "none"}, "repeats": [{"of": "Bader's analysis", "report": ["The program critic2 divided VASP's r²SCAN density of our DFT code's structure among the atoms by Bader's method.", "Bader charges, in e, as each element's mean: La +1.19, Cu −1.18 and Ga −1.25.", "Where an element's atoms differ, their charges by site are: Cu1 −1.13, Cu2 −1.21 and Cu3 −1.17."]}], "run_times": {"this_property": ["Our DFT code, r²SCAN single point with Bader charges (12 atoms, 320 k-points): 13 s on 16 vCPUs (AMD EPYC)."]}}